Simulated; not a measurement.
{"material": "amorphous Sn₆₁Zn₂₄Ga₁₅ oxide", "family": "amorphous oxide semiconductors", "design": {"base": "Sn", "second": "Ga", "second_percent": 15, "third": "Zn", "third_percent": 24, "fourth": null, "fourth_percent": 0}, "nominal_atomic_percent": {"Ga": 5.59, "O": 62.76, "Sn": 22.72, "Zn": 8.94}, "method": "One cell of this glass, which learned potentials quenched from the melt and DFT then relaxed. One cell's values scatter about the glass's. Springs kept the hot anions from pairing. So fast a quench leaves more disorder than a real glass has, and the composition may really crystallise or unmix. VASP then calculated the cells in r²SCAN+rVV10 at one k-point, without spin. A cell counts as relaxed if no force is over 0.15 eV/Å. A learned potential proposes how the ions follow a strain or a field, and directions in which it slides are pinned. That can leave one cell's modulus a fifth too high. The moduli are Voigt's averages, an upper bound. Neighbours are counted within 1.32 times the cation's usual distance to its three nearest anions, and their means are over the cations. The mean bond length averages each kind of bond's median. The formation energy is from the elements' crystals and molecules, whose runs had their own cutoff and k-meshes, with no correction. The electrons' responses are plain r²SCAN's. The spectrum is of independent electrons on a finer mesh, with the empty bands raised by HSE06's shift. Tauc's line is fitted where α is 30,000 to 200,000 per cm, and no gap is given where it ends well below the cells' lowest transitions. The index is at 633 nm, from ε∞ in a finite field, with that spectrum's dispersion.", "check_against_measurements": {"summary": "Against measurements on dense films and bulk glasses of oxides and oxynitrides, this method's mean error, and its root-mean-square error in a change, were: density 1% low and 5% (45 cases); Young's modulus 18% low and 21% (29 cases); index 1% high and 3% (34 cases); dielectric constant κ 3% low and 37% (76 cases); Tauc gap 13% low and 23% (31 cases, and 1 with no value). Over amorphous materials of all sorts, they were 1% high and 2% for 50 bond lengths, and 1% high and 13% for 53 coordination numbers. No formation energy or thermal conductivity was compared.", "properties": {"density": {"bar": "met", "least_change_taken_as_resolved": "12%"}, "Young's modulus": {"bar": "missed, with an error in a change of 21% (23% among films), against a bar of 11% and 64% for predicting no change", "least_change_taken_as_resolved": "26%"}, "refractive index": {"bar": "missed, with an error in a change of 4.1% among films, against a bar of 3.5% and 19% for predicting no change", "least_change_taken_as_resolved": "7%"}, "dielectric constant κ": {"bar": "missed, with an error in a change of 37% (45% among films), against a bar of 15% and 90% for predicting no change", "least_change_taken_as_resolved": "57%"}, "mean bond length": {"bar": "missed, with an error in a change of 2.7% among films, against a bar of 2% and 22% for predicting no change", "least_change_taken_as_resolved": "4%"}, "mean coordination number": {"bar": "missed, with an error in a change of 13% (15% among films), against a bar of 10% and 69% for predicting no change", "least_change_taken_as_resolved": "17%"}}}, "atoms_in_the_cell": {"Ga": 6, "O": 62, "Sn": 22, "Zn": 9}, "density_g_per_cm3": 6.209, "youngs_modulus_gpa": 128.132, "mean_coordination": 5.324, "mean_bond_length_angstrom": 2.029, "formation_energy_ev_per_atom": -1.76, "bulk_modulus_gpa": 110.673, "shear_modulus_gpa": 49.016, "failures": [], "structure_from_the_learned_potential": {"cubic_cell_side_angstrom": 10.739, "positions_angstrom": {"Ga": [[0.221, 1.158, 1.274], [2.59, 6.396, 3.525], [1.374, 0.256, 4.259], [7.131, 2.814, 2.955], [4.677, 0.992, 2.968], [7.182, 7.293, 3.367]], "O": [[0.997, 3.984, 3.976], [8.107, 4.031, 3.983], [4.382, 6.455, 7.471], [10.347, 8.186, 5.386], [8.393, 2.76, 6.505], [9.493, 4.147, 1.761], [9.28, 0.402, 1.102], [3.64, 0.836, 6.373], [10.68, 8.259, 1.394], [5.354, 7.504, 3.673], [0.741, 6.517, 3.562], [8.909, 6.537, 3.085], [2.923, 7.443, 2.008], [3.209, 0.14, 3.888], [9.406, 2.56, 9.45], [9.132, 5.672, 10.402], [8.768, 8.143, 10.19], [5.933, 9.047, 9.134], [1.233, 10.69, 0.335], [8.481, 5.062, 7.745], [4.649, 1.375, 10.035], [8.168, 8.449, 7.457], [4.146, 7.228, 10.287], [3.821, 9.852, 1.251], [3.091, 8.022, 5.034], [1.566, 5.864, 6.632], [6.51, 4.01, 1.605], [6.969, 9.793, 0.691], [2.987, 4.905, 2.225], [5.713, 2.215, 4.113], [5.285, 8.943, 6.389], [0.954, 1.479, 2.944], [4.136, 4.413, 10.252], [6.865, 6.424, 5.277], [7.531, 0.428, 8.992], [5.948, 1.321, 7.317], [6.465, 6.209, 9.27], [6.801, 6.945, 1.554], [8.253, 10.673, 6.302], [10.315, 6.942, 8.382], [1.024, 9.477, 3.23], [0.566, 3.332, 6.572], [3.445, 9.965, 8.832], [0.021, 0.393, 5.506], [3.162, 2.829, 4.653], [5.944, 4.12, 6.575], [3.823, 2.235, 1.834], [1.143, 9.209, 7.245], [3.723, 3.326, 7.477], [8.288, 8.969, 3.361], [6.375, 3.399, 9.363], [3.585, 5.479, 4.829], [0.636, 4.273, 8.977], [1.731, 1.237, 8.667], [10.111, 10.256, 8.82], [9.678, 5.368, 5.527], [0.992, 2.803, 0.819], [6.292, 1.482, 1.666], [8.337, 1.409, 3.437], [5.75, 10.265, 3.378], [1.582, 8.272, 10.141], [1.06, 5.701, 0.387]], "Sn": [[10.024, 4.933, 3.571], [7.768, 4.689, 5.842], [3.693, 1.249, 8.309], [2.205, 3.077, 2.643], [1.413, 10.012, 9.069], [2.208, 4.168, 5.764], [7.689, 2.311, 8.314], [5.146, 4.824, 8.438], [10.192, 8.135, 3.384], [10.572, 5.16, 7.357], [6.716, 9.947, 7.428], [5.304, 2.896, 0.451], [4.867, 6.98, 5.554], [1.904, 9.108, 1.377], [3.062, 5.915, 0.493], [10.614, 7.192, 10.435], [10.401, 4.055, 10.691], [7.52, 10.616, 2.455], [9.913, 9.587, 6.743], [4.862, 2.442, 5.861], [8.631, 10.122, 10.25], [8.231, 6.844, 8.666]], "Zn": [[4.657, 8.793, 2.562], [0.341, 2.414, 8.262], [4.247, 8.155, 8.529], [6.052, 7.593, 10.71], [5.105, 10.254, 10.539], [3.89, 9.873, 5.391], [9.056, 1.404, 5.222], [1.455, 7.704, 6.04], [7.855, 5.392, 1.196]]}}, "structure_relaxed_by_dft": {"cubic_cell_side_angstrom": 10.723, "positions_angstrom": {"Ga": [[0.212, 1.176, 1.293], [2.607, 6.432, 3.57], [1.367, 0.275, 4.283], [7.115, 2.809, 2.945], [4.647, 0.936, 2.9], [7.172, 7.288, 3.378]], "O": [[1.005, 3.991, 3.984], [8.089, 4.018, 3.991], [4.36, 6.443, 7.471], [10.33, 8.183, 5.381], [8.397, 2.757, 6.511], [9.478, 4.119, 1.767], [9.264, 0.383, 1.113], [3.635, 0.814, 6.348], [10.662, 8.243, 1.392], [5.334, 7.452, 3.671], [0.741, 6.51, 3.553], [8.891, 6.518, 3.074], [2.927, 7.463, 2.015], [3.193, 0.129, 3.869], [9.377, 2.538, 9.465], [9.12, 5.67, 10.398], [8.768, 8.141, 10.16], [5.918, 9.037, 9.098], [1.221, 10.688, 0.338], [8.471, 5.031, 7.754], [4.648, 1.385, 9.999], [8.163, 8.446, 7.45], [4.144, 7.227, 10.286], [3.825, 9.894, 1.263], [3.073, 7.976, 5.006], [1.571, 5.845, 6.638], [6.496, 4.014, 1.598], [6.953, 9.766, 0.68], [3.003, 4.918, 2.243], [5.695, 2.177, 4.081], [5.282, 8.914, 6.361], [0.949, 1.499, 2.96], [4.116, 4.411, 10.238], [6.874, 6.428, 5.317], [7.511, 0.434, 8.973], [5.934, 1.322, 7.295], [6.454, 6.204, 9.228], [6.774, 6.953, 1.553], [8.228, 10.658, 6.28], [10.31, 6.925, 8.366], [0.995, 9.492, 3.227], [0.56, 3.312, 6.559], [3.442, 9.954, 8.821], [0.018, 0.418, 5.539], [3.156, 2.814, 4.634], [5.934, 4.105, 6.569], [3.813, 2.241, 1.808], [1.142, 9.196, 7.245], [3.702, 3.323, 7.454], [8.279, 8.959, 3.368], [6.366, 3.403, 9.36], [3.604, 5.44, 4.85], [0.628, 4.248, 8.967], [1.729, 1.24, 8.646], [10.094, 10.277, 8.799], [9.663, 5.365, 5.527], [1.004, 2.814, 0.819], [6.289, 1.47, 1.634], [8.337, 1.407, 3.423], [5.746, 10.207, 3.351], [1.583, 8.274, 10.129], [1.065, 5.695, 0.374]], "Sn": [[10.011, 4.92, 3.574], [7.759, 4.679, 5.845], [3.685, 1.246, 8.281], [2.212, 3.09, 2.642], [1.41, 10.01, 9.061], [2.213, 4.147, 5.77], [7.673, 2.318, 8.31], [5.126, 4.814, 8.426], [10.179, 8.121, 3.38], [10.561, 5.136, 7.348], [6.698, 9.936, 7.402], [5.289, 2.897, 0.443], [4.87, 6.953, 5.561], [1.905, 9.123, 1.394], [3.059, 5.917, 0.511], [10.603, 7.187, 10.419], [10.379, 4.044, 10.678], [7.514, 10.597, 2.443], [9.895, 9.581, 6.736], [4.853, 2.424, 5.829], [8.615, 10.116, 10.229], [8.23, 6.832, 8.643]], "Zn": [[4.694, 8.717, 2.479], [0.31, 2.382, 8.246], [4.22, 8.139, 8.516], [6.066, 7.596, 10.669], [5.095, 10.249, 10.504], [3.918, 9.837, 5.333], [9.032, 1.411, 5.216], [1.453, 7.687, 6.059], [7.843, 5.394, 1.206]]}}, "run_times": ["melt and quench on the learned potential PET-MAD-S 1.6 (with VASP's single points, to correct its pressure), 6 runs (97 to 102 atoms): 2,256 to 3,654 s each on 16 vCPUs (AMD EPYC, Intel Xeon).", "r²SCAN+rVV10 relaxation in VASP, 6 runs (97 to 102 atoms): 706 to 2,388 s each on 16 vCPUs (AMD EPYC).", "r²SCAN response to a field in VASP, 4 runs (97 to 102 atoms): 2,075 to 3,176 s each on 16 vCPUs (AMD EPYC, Intel Xeon).", "r²SCAN+rVV10 force constants in VASP, 4 runs (97 to 102 atoms): 1,770 to 10,111 s each on 16 vCPUs (AMD EPYC, Intel Xeon).", "r²SCAN+rVV10 elastic constants in VASP, 6 runs (97 to 102 atoms): 2,271 to 3,653 s each on 16 vCPUs (AMD EPYC).", "HSE06 levels in VASP, 4 runs (97 to 102 atoms): 253 to 410 s each on 16 vCPUs (AMD EPYC, Intel Xeon).", "r²SCAN optical spectrum in VASP, 4 runs (97 to 102 atoms): 1,961 to 3,091 s each on 16 vCPUs (AMD EPYC)."]}